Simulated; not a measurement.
{"formula": "Sc2RhIr", "space_group": "Fm-3m", "property": "Mössbauer parameters", "of": {"nucleus": "193Ir"}, "method": {"name": "r²SCAN", "program": "dft", "known_error": "In our tests its isomer shifts missed 7 measured ones by 0.12 mm/s on average, of a range of 2.5, but none was in an alloy."}, "notes": ["The parameters are for atoms at rest. They are calculated with harder PAW data than usual. Velocities are for the γ ray of 73 keV.", "The isomer shift is against Ir metal, from the density at the nucleus by a straight line that is fitted to the measured shifts of 7 sites. So few sites make the known error itself unsure, and five of them are complex ions, which we calculated in salts of our own choice.", "The values leave out spin–orbit coupling."], "values": {"sites": {"Ir": {"isomer_shift_mm_per_s": 1.51, "quadrupole_splitting_mm_per_s": 0}}}, "structure": {"cell": {"a": 6.422}, "sites": [["Sc", "8c", 0.25, 0.25, 0.25], ["Rh", "4a", 0, 0, 0], ["Ir", "4b", 0.5, 0.5, 0.5]], "relaxed_in": "r²SCAN", "starting_structure": "a calculated one from the Open Quantum Materials Database"}, "ground_state": {"method": "r²SCAN", "program": "dft", "energy_above_hull_meV_per_atom": 0, "magnetic_order": "none"}, "notes_on_the_results": {"notes": ["By Löwdin's projections, Ir's d orbitals hold 8.15 electrons. These counts move charge from anions to cations, so they compare only between sites with like neighbours, and to about 0.03 electron."]}, "run_times": {"this_property": ["r²SCAN single point with electric field gradients, 2 runs (4 atoms, 800 eV cutoff): 20 s (18×18×18 k-mesh) and 50 s (25×25×25 k-mesh) on 4 vCPUs (AMD EPYC).", "r²SCAN single point (4 atoms, 15×15×15 k-mesh): 8 s on 4 vCPUs (AMD EPYC).", "Together these used 5.2 vCPU-minutes."]}}